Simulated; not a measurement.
{"formula": "Sr2Ag3Zn", "space_group": "Fmmm", "property": "plasma frequency and Fermi velocity", "method": {"name": "r²SCAN", "program": "The DFT code and BoltzTraP2 26.3.1", "known_error": "In our tests on 28 metals, its plasma frequencies missed the measured ones by 13% in the median and were mostly too high, most of all in the magnets Fe and FeSn, at 1.7 and 2.6 times the measured."}, "notes": ["BoltzTraP2 interpolated the bands from 2116 irreducible k-points. The sums over the Fermi surface are at 300 K, without spin–orbit coupling. The plasma frequency is Drude's, unscreened. All electrons are taken to have one mean free path λ, which isn't calculated. Correlations that make electrons heavier are left out."], "structure": {"cell": {"a": 8.366, "b": 9.372, "c": 16.138}, "sites": [["Sr", "8f", 0.25, 0.25, 0.25], ["Sr", "8g", 0.2473, 0, 0], ["Ag", "8i", 0, 0, 0.1708], ["Ag", "16m", 0, 0.2426, 0.4142], ["Zn", "8i", 0, 0, 0.3332]], "relaxed_in": "r²SCAN", "starting_structure": "a calculated one from the Alexandria database"}, "values": {"plasma_frequency_eV": 4.85, "rms_fermi_velocity_1e5_m_per_s": 6.77, "resistivity_times_mean_free_path_1e-16_ohm_m2": 15.3, "lowest_plasma_frequency_eV": 4.21, "highest_plasma_frequency_eV": 5.23, "resistivity_times_mean_free_path_along_best_axis_1e-16_ohm_m2": 13.2, "resistivity_times_mean_free_path_along_worst_axis_1e-16_ohm_m2": 20.6}, "ground_state": {"method": "r²SCAN", "program": "dft", "energy_above_hull_meV_per_atom": 14, "magnetic_order": "none"}, "notes_on_the_results": {"notes": ["The plasma frequency is 5.23 eV along c, 5.04 along b and 4.21 along a, with a root mean square of 4.85. On their own k-mesh, these sums have 0.52 states per eV and atom at the Fermi level.", "The resistivity times λ is 13.2 × 10⁻¹⁶ Ω m² along c, 13.8 along b and 20.6 along a, with a harmonic mean of 15.3."]}, "run_times": {"this_property": ["r²SCAN single point with band energies, 11 runs (12 atoms, 189 k-points): from 12 s (bands at 54 k-points) to 49 s (bands at 779 k-points) on 16 vCPUs (AMD EPYC), summing to 7.0 min.", "BoltzTraP2, band interpolation and Boltzmann transport, 5 runs (12 atoms, 6 bands): from 4 s (54 irreducible k-points) to 30 s (2,116 irreducible k-points) on 4 vCPUs (AMD EPYC), summing to 52 s.", "Together these used 1.9 vCPU-hours."]}}